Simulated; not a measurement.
{"material": "amorphous B₆₁Si₃₉ oxide", "family": "silicate glasses and oxynitrides", "design": {"base": "Si", "second": "B", "second_percent": 61, "third": null, "third_percent": 0, "fourth": null, "fourth_percent": 0, "nitrogen": 0}, "nominal_atomic_percent": {"B": 22.63, "O": 62.89, "Si": 14.47}, "method": "One cell of this glass, which learned potentials quenched from the melt and DFT then relaxed. One cell's values scatter about the glass's. Springs kept the hot anions from pairing. So fast a quench leaves more disorder than a real glass has, and the composition may really crystallise or unmix. VASP then calculated the cells in r²SCAN+rVV10 at one k-point, without spin. A cell counts as relaxed if no force is over 0.15 eV/Å. A learned potential proposes how the ions follow a strain or a field, and directions in which it slides are pinned. That can leave one cell's modulus a fifth too high. The moduli are Voigt's averages, an upper bound. Neighbours are counted within 1.32 times the cation's usual distance to its three nearest anions, and their means are over the cations. The mean bond length averages each kind of bond's median. The formation energy is from the elements' crystals and molecules, whose runs had their own cutoff and k-meshes, with no correction. The electrons' responses are plain r²SCAN's. The spectrum is of independent electrons on a finer mesh, with the empty bands raised by HSE06's shift. Tauc's line is fitted where α is 30,000 to 200,000 per cm, and no gap is given where it ends well below the cells' lowest transitions. The index is at 633 nm, from ε∞ in a finite field, with that spectrum's dispersion.", "check_against_measurements": {"summary": "Against measurements on dense films and bulk glasses of oxides and oxynitrides, this method's mean error, and its root-mean-square error in a change, were: density 1% low and 5% (45 cases); Young's modulus 18% low and 21% (29 cases); index 1% high and 3% (34 cases); dielectric constant κ 3% low and 37% (76 cases); Tauc gap 13% low and 23% (31 cases, and 1 with no value). Over amorphous materials of all sorts, they were 1% high and 2% for 50 bond lengths, and 1% high and 13% for 53 coordination numbers. No formation energy or thermal conductivity was compared.", "properties": {"density": {"bar": "met", "least_change_taken_as_resolved": "12%"}, "Young's modulus": {"bar": "missed, with an error in a change of 21% (23% among films), against a bar of 11% and 64% for predicting no change", "least_change_taken_as_resolved": "26%"}, "refractive index": {"bar": "missed, with an error in a change of 4.1% among films, against a bar of 3.5% and 19% for predicting no change", "least_change_taken_as_resolved": "7%"}, "dielectric constant κ": {"bar": "missed, with an error in a change of 37% (45% among films), against a bar of 15% and 90% for predicting no change", "least_change_taken_as_resolved": "57%"}, "Tauc gap": {"bar": "missed, with an error in a change of 23%, against a bar of 9% and 39% for predicting no change", "least_change_taken_as_resolved": "26%"}, "mean bond length": {"bar": "missed, with an error in a change of 2.7% among films, against a bar of 2% and 22% for predicting no change", "least_change_taken_as_resolved": "4%"}, "mean coordination number": {"bar": "missed, with an error in a change of 13% (15% among films), against a bar of 10% and 69% for predicting no change", "least_change_taken_as_resolved": "17%"}}}, "atoms_in_the_cell": {"B": 22, "O": 61, "Si": 14}, "density_g_per_cm3": 1.932, "youngs_modulus_gpa": 28.075, "mean_coordination": 3.389, "mean_bond_length_angstrom": 1.482, "formation_energy_ev_per_atom": -2.715, "static_dielectric_constant": 3.419, "refractive_index": 1.444, "tauc_gap_ev": 8.133, "bulk_modulus_gpa": 16.755, "shear_modulus_gpa": 11.499, "electronic_dielectric_constant": 2.065, "hse06_gap_between_levels_at_gamma_ev": 7.509, "failures": [], "structure_from_the_learned_potential": {"cubic_cell_side_angstrom": 11.102, "positions_angstrom": {"B": [[0.219, 8.883, 6.483], [6.752, 8.952, 7.246], [3.164, 1.301, 1.683], [0.337, 8.98, 10.775], [0.736, 0.079, 5.711], [3.266, 6.354, 5.863], [1.759, 6.922, 10.831], [5.032, 4.542, 6.425], [2.273, 9.591, 9.405], [1.91, 4.874, 9.503], [6.336, 9.023, 0.767], [8.428, 8.257, 5.619], [3.13, 8.482, 7.382], [4.307, 3.551, 1.834], [9.481, 9.775, 8.16], [4.731, 0.196, 4.316], [7.793, 8.898, 2.465], [2.326, 0.662, 3.899], [6.288, 4.612, 10.607], [5.212, 2.205, 7.55], [10.403, 4.467, 5.447], [8.056, 1.431, 0.835]], "O": [[5.732, 3.373, 10.774], [10.549, 9.219, 7.541], [0.862, 9.814, 5.701], [6.297, 7.68, 7.453], [8.639, 8.913, 8.822], [3.749, 2.444, 1.257], [5.479, 5.719, 10.684], [0.02, 5.379, 4.743], [5.288, 0.79, 10.451], [0.089, 0.76, 6.682], [0.905, 7.866, 0.21], [1.272, 4.02, 8.658], [9.362, 1.136, 3.869], [3.367, 7.228, 6.907], [10.271, 2.393, 8.462], [1.251, 5.988, 9.97], [3.07, 6.875, 0.131], [10.508, 10.082, 2.844], [8.866, 8.041, 2.51], [4.502, 1.029, 7.433], [8.746, 1.746, 6.367], [10.51, 4.409, 6.808], [5.306, 3.465, 2.77], [5.481, 10.878, 5.368], [3.977, 5.197, 5.872], [9.222, 11.097, 8.249], [8.856, 6.952, 10.512], [5.291, 0.917, 3.302], [3.685, 9.601, 6.845], [2.315, 1.366, 2.747], [9.587, 3.631, 4.736], [2.274, 8.598, 8.456], [8.146, 5.963, 8.127], [3.395, 11.017, 4.327], [9.189, 0.773, 1.236], [7.177, 1.897, 1.783], [2.399, 6.551, 4.819], [3.306, 0.137, 0.998], [10.108, 9.243, 10.961], [8.086, 6.929, 5.691], [3.422, 10.265, 9.657], [7.428, 9.189, 11.049], [1.112, 9.865, 10.077], [6.255, 5.135, 6.567], [6.563, 8.49, 2.009], [0.324, 7.646, 3.523], [7.613, 4.679, 10.372], [1.254, 0.817, 4.704], [0.424, 7.559, 6.213], [7.759, 9.208, 6.339], [7.925, 10.221, 2.838], [4.837, 3.224, 6.73], [7.194, 2.527, 4.359], [6.22, 2.311, 8.479], [6.085, 10.02, 7.765], [5.111, 9.451, 0.394], [3.186, 4.609, 9.917], [3.882, 4.781, 1.443], [10.009, 4.791, 9.421], [9.463, 8.731, 4.881], [7.762, 1.614, 10.615]], "Si": [[8.665, 5.633, 9.608], [4.301, 10.728, 10.931], [9.279, 0.044, 2.694], [10.135, 8.592, 3.401], [10.785, 3.916, 8.318], [6.272, 1.995, 10.073], [0.802, 6.786, 4.83], [9.854, 1.232, 7.434], [8.756, 8.555, 10.392], [6.267, 2.193, 3.078], [8.726, 2.267, 4.84], [4.894, 10.667, 6.882], [3.913, 5.487, 11.097], [7.166, 6.396, 6.947]]}}, "structure_relaxed_by_dft": {"cubic_cell_side_angstrom": 11.136, "positions_angstrom": {"B": [[0.205, 8.881, 6.536], [6.8, 9.018, 7.287], [3.159, 1.269, 1.682], [0.342, 9.031, 10.752], [0.718, 0.052, 5.742], [3.262, 6.393, 5.887], [1.779, 6.95, 10.792], [5.072, 4.606, 6.445], [2.265, 9.656, 9.392], [1.901, 4.87, 9.502], [6.361, 9.052, 0.792], [8.502, 8.321, 5.681], [3.148, 8.576, 7.363], [4.321, 3.535, 1.822], [9.475, 9.786, 8.19], [4.761, 0.217, 4.337], [7.81, 8.934, 2.495], [2.316, 0.647, 3.917], [6.311, 4.604, 10.659], [5.277, 2.246, 7.586], [10.409, 4.472, 5.475], [8.098, 1.413, 0.84]], "O": [[5.765, 3.357, 10.839], [10.524, 9.191, 7.569], [0.874, 9.822, 5.781], [6.338, 7.741, 7.475], [8.621, 8.945, 8.873], [3.735, 2.428, 1.285], [5.48, 5.701, 10.682], [11.108, 5.395, 4.762], [5.304, 0.782, 10.481], [0.051, 0.752, 6.689], [0.945, 7.917, 0.119], [1.244, 4.003, 8.683], [9.393, 1.127, 3.893], [3.391, 7.339, 6.857], [10.271, 2.396, 8.469], [1.272, 6.028, 9.91], [3.079, 6.867, 0.096], [10.544, 10.102, 2.85], [8.88, 8.068, 2.55], [4.569, 1.076, 7.424], [8.738, 1.719, 6.385], [10.519, 4.433, 6.836], [5.338, 3.455, 2.746], [5.533, 10.921, 5.375], [3.97, 5.235, 5.961], [9.245, 11.116, 8.279], [8.884, 6.97, 10.549], [5.314, 0.913, 3.301], [3.727, 9.699, 6.871], [2.29, 1.297, 2.735], [9.604, 3.614, 4.774], [2.255, 8.687, 8.413], [8.095, 5.954, 8.205], [3.417, 11.118, 4.4], [9.24, 0.769, 1.25], [7.208, 1.865, 1.784], [2.37, 6.526, 4.851], [3.339, 0.109, 0.995], [10.146, 9.265, 10.975], [8.188, 6.987, 5.78], [3.435, 10.277, 9.687], [7.487, 9.204, 0.014], [1.092, 9.933, 10.046], [6.288, 5.232, 6.487], [6.565, 8.543, 2.051], [0.308, 7.66, 3.553], [7.643, 4.687, 10.462], [1.222, 0.762, 4.706], [0.406, 7.558, 6.24], [7.827, 9.276, 6.394], [7.962, 10.261, 2.845], [4.926, 3.295, 6.797], [7.216, 2.522, 4.355], [6.27, 2.325, 8.536], [6.128, 10.089, 7.798], [5.15, 9.469, 0.363], [3.171, 4.591, 9.94], [3.899, 4.769, 1.417], [10.02, 4.802, 9.443], [9.512, 8.797, 4.908], [7.794, 1.587, 10.653]], "Si": [[8.675, 5.638, 9.667], [4.323, 10.742, 10.952], [9.322, 0.044, 2.71], [10.163, 8.62, 3.424], [10.791, 3.92, 8.339], [6.301, 1.982, 10.123], [0.779, 6.786, 4.856], [9.855, 1.22, 7.455], [8.783, 8.576, 10.437], [6.295, 2.183, 3.067], [8.738, 2.253, 4.86], [4.952, 10.74, 6.897], [3.915, 5.474, 11.107], [7.203, 6.446, 6.981]]}}, "run_times": ["melt and quench on the learned potential PET-MAD-S 1.6 (with VASP's single points, to correct its pressure), 6 runs (97 atoms): 5,304 to 7,384 s each on 4 vCPUs (AMD EPYC, Intel Xeon).", "r²SCAN+rVV10 relaxation in VASP, 6 runs (97 atoms): 301 to 951 s each on 16 vCPUs (AMD EPYC, Intel Xeon).", "r²SCAN response to a field in VASP, 4 runs (97 atoms): 730 to 1,485 s each on 16 vCPUs (AMD EPYC, Intel Xeon).", "r²SCAN+rVV10 force constants in VASP, 4 runs (97 atoms): 496 to 695 s each on 16 vCPUs (AMD EPYC).", "r²SCAN+rVV10 elastic constants in VASP, 5 runs (97 atoms): 754 to 1,150 s each on 16 vCPUs (AMD EPYC, Intel Xeon).", "HSE06 levels in VASP, 4 runs (97 atoms): 75 to 138 s each on 16 vCPUs (AMD EPYC, Intel Xeon).", "r²SCAN optical spectrum in VASP, 4 runs (97 atoms): 345 to 679 s each on 16 vCPUs (AMD EPYC, Intel Xeon).", "r²SCAN response to a field in VASP (again, by damped steps, as the Born charges had missed their sum rule), 3 runs (97 atoms): 913 to 1,903 s each on 16 vCPUs (AMD EPYC, Intel Xeon).", "r²SCAN+rVV10 elastic constants in VASP, with no result: 656 s on 16 vCPUs (AMD EPYC)."]}